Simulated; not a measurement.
{"material": "GaN with Zn on 16.7% of the cation sites and Hf on 16.7% of the cation sites, stress-free", "series": ["GaN with 8 X on cation sites and 8 Hf on cation sites, in a cell of 48 formula units, stress-free: the element X changes", "GaN with 8 Zn on cation sites and 8 X on cation sites, in a cell of 48 formula units, stress-free: the element X changes", "GaN with n Zn on cation sites and n Hf on cation sites, in a cell of 48 formula units, stress-free: the number n changes"], "method": "Plane-wave PAW DFT in our DFT code, with static nuclei, in a neutral periodic cell of 48 formula units, Ga32Zn8Hf8N48. Structures were searched with the learned potential PET-MAD, which also proposed the steps, and relaxed on r²SCAN+rVV10's forces at the k-point (¼, ¼, ¼). Values in r²SCAN, PBEsol and LDA are each relaxed again in that functional, on its own lattice, and HSE06's are single points on the r²SCAN+rVV10 structures. Energies, gaps and charges are taken on four k-points that include Γ, after a search for lower electronic states, which also tries spin in the main method, and in the others if the gap is narrow. A gap is between the last filled and the first empty level there, a defect's included. The smooth cutoff is centred at 570 eV, or 510 eV in HSE06. The cell's size and c/a are free, and it keeps its hexagonal or cubic shape. The cations are in one fixed quasi-random arrangement. Coordinations are Hoppe's effective ones, with their weighted bond lengths. The layered structure is the wurtzite's own cell, relaxed with each column's mean buckling held at zero, so it needn't be a minimum. Rock salt and zinc blende have a quasi-random arrangement of their own. Two cells' levels are lined up by the mean electrostatic potential at their N atoms. There is no vibrational, surface or interface energy.", "known_errors": ["The checks against measurements give mean differences, for r²SCAN+rVV10 unless another method is named. Our marks were set beforehand. A value's is in brackets, and changes between compositions or stresses have to be within 50% of their size, with 80% going the right way.", "The lattice constant a, against AlScN and GaScN films: 0.8% off on 13 values (mark 1%); the changes are 31% off; 9 of 9 go the right way. This met our marks.", "The ratio c/a, against AlScN, AlBN, GaScN and ZnMgO films: 0.9% off on 20 values (mark 1.5%); the changes are 33% off; 12 of 12 go the right way. This met our marks.", "The HSE06 gap, against AlScN, AlBN, AlYN and ZnMgO films: 12% off on 13 values (mark 10%); the changes are 39% off; 7 of 8 go the right way. This missed our marks.", "The dopant's share past which rock salt is lower than wurtzite, against where it first appears in films: 33% off on 4 values (mark 25%). This missed our marks. It's 49% against 35 to 40% in AlScN, 37% against 58% in ZnMgO, and 19% against 30% in AlCrN.", "Other dopants weren't checked, nor the effects of vacancies or strain.", "VASP's r²SCAN+rVV10 differs by 1% on 7 energies (of 339 meV per formula unit on average).", "In undoped crystals, on 33 energies (of 350 meV per formula unit on average), the differences from the RPA are 3% for r²SCAN+rVV10, 5% for r²SCAN, 9% for PBEsol, 6% for LDA and 4% for HSE06.", "A doped cell's stress-free phases are searched twice, the second time harder. So a lower form may remain.", "Another quasi-random arrangement of the dopants changed 36 energies between phases by 5% on average, and 27 meV per formula unit at most."], "energy_over_the_wurtzite_phase_meV_per_formula_unit": {"layered hexagonal (held flat)": {"r²SCAN+rVV10": 281.7, "r²SCAN": 290.1, "PBEsol": 265.4, "LDA": 274.7, "HSE06": 283.1, "methods_agree_on_the_sign": "yes"}, "rock salt": {"r²SCAN+rVV10": 519.2, "r²SCAN": 575.6, "PBEsol": 499.6, "LDA": 508.1, "HSE06": 573.3, "methods_agree_on_the_sign": "yes"}, "zinc blende": {"r²SCAN+rVV10": 10.3, "r²SCAN": 10.5, "PBEsol": 7.1, "LDA": 5.8, "HSE06": 17.0, "methods_agree_on_the_sign": "yes"}}, "lowest_of_these": {"r²SCAN+rVV10": "wurtzite", "r²SCAN": "wurtzite", "PBEsol": "wurtzite", "LDA": "wurtzite", "HSE06": "wurtzite"}, "changes": {"from": "GaN, stress-free", "the layered hexagonal (held flat) phase's energy over the wurtzite phase's, in meV per formula unit": {"r²SCAN+rVV10": -208.5, "r²SCAN": -205.3, "PBEsol": -202.7, "LDA": -212.3, "HSE06": -206.6, "methods_agree_on_the_sign": "yes"}, "the rock salt phase's energy over the wurtzite phase's, in meV per formula unit": {"r²SCAN+rVV10": -372.1, "r²SCAN": -371.5, "PBEsol": -360.9, "LDA": -372.5, "HSE06": -381.8, "methods_agree_on_the_sign": "yes"}, "the zinc blende phase's energy over the wurtzite phase's, in meV per formula unit": {"r²SCAN+rVV10": -3.4, "r²SCAN": -3.5, "PBEsol": -4.5, "LDA": -5.0, "HSE06": -1.9, "methods_agree_on_the_sign": "too close to tell"}, "the wurtzite phase's gap, in eV": {"r²SCAN+rVV10": -0.69, "r²SCAN": -0.67, "PBEsol": -0.62, "LDA": -0.69, "HSE06": -0.72, "methods_agree_on_the_sign": "yes"}, "the wurtzite phase's last filled and first empty levels, in eV": {"HSE06": [0.47, -0.25]}}, "phases": {"wurtzite": {"search": "PET-MAD relaxed 51 starts, of which 51 kept this phase, and r²SCAN+rVV10 refined 2.", "r²SCAN+rVV10": {"a_A": 3.259, "c_A": 5.213, "c_over_a": 1.6, "mean_u": 0.3814, "least_and_most_buckling_of_a_column_A": [0.47, 0.69], "volume_per_cation_site_A3": 23.97, "by_element": {"Ga": {"coordination": 3.9, "bond_A": 1.951, "bader_charge_e": 1.65}, "Zn": {"coordination": 3.9, "bond_A": 2.034, "bader_charge_e": 1.11}, "Hf": {"coordination": 4.0, "bond_A": 2.043, "bader_charge_e": 2.33}, "N": {"coordination": 3.9, "bond_A": 1.979, "bader_charge_e": -1.68}}}, "r²SCAN": {"a_A": 3.266, "c_A": 5.228}, "PBEsol": {"a_A": 3.261, "c_A": 5.22}, "LDA": {"a_A": 3.23, "c_A": 5.172}, "gap_eV": {"r²SCAN+rVV10": 1.68, "r²SCAN": 1.69, "PBEsol": 1.27, "LDA": 1.44, "HSE06": 2.54}}, "layered hexagonal (held flat)": {"r²SCAN+rVV10": {"a_A": 3.391, "c_A": 4.676, "c_over_a": 1.379, "mean_u": 0.5, "least_and_most_buckling_of_a_column_A": [0.0, 0.0], "volume_per_cation_site_A3": 23.29, "by_element": {"Ga": {"coordination": 3.7, "bond_A": 1.963, "bader_charge_e": 1.69}, "Zn": {"coordination": 3.7, "bond_A": 2.038, "bader_charge_e": 1.13}, "Hf": {"coordination": 4.4, "bond_A": 2.085, "bader_charge_e": 2.37}, "N": {"coordination": 3.8, "bond_A": 1.995, "bader_charge_e": -1.71}}}, "r²SCAN": {"a_A": 3.393, "c_A": 4.714}, "PBEsol": {"a_A": 3.394, "c_A": 4.684}, "LDA": {"a_A": 3.364, "c_A": 4.637}, "gap_eV": {"r²SCAN+rVV10": 1.38, "r²SCAN": 1.41, "PBEsol": 0.97, "LDA": 1.13, "HSE06": 2.25}, "last_filled_and_first_empty_levels'_shifts_from_the_wurtzite_phase_eV": {"HSE06": [0.33, 0.04]}}, "rock salt": {"search": "PET-MAD relaxed 51 starts, of which 51 kept this phase, and r²SCAN+rVV10 refined 2.", "r²SCAN+rVV10": {"a_A": 4.303, "volume_per_cation_site_A3": 19.92, "by_element": {"Ga": {"coordination": 5.8, "bond_A": 2.12, "bader_charge_e": 1.72}, "Hf": {"coordination": 5.9, "bond_A": 2.175, "bader_charge_e": 2.44}, "Zn": {"coordination": 5.8, "bond_A": 2.196, "bader_charge_e": 1.18}, "N": {"coordination": 5.8, "bond_A": 2.141, "bader_charge_e": -1.75}}}, "r²SCAN": {"a_A": 4.314}, "PBEsol": {"a_A": 4.308}, "LDA": {"a_A": 4.269}, "gap_eV": {"r²SCAN+rVV10": 1.77, "r²SCAN": 1.76, "PBEsol": 1.24, "LDA": 1.27, "HSE06": 2.6}, "last_filled_and_first_empty_levels'_shifts_from_the_wurtzite_phase_eV": {"HSE06": [-0.01, 0.05]}}, "zinc blende": {"search": "PET-MAD relaxed 51 starts, of which 51 kept this phase, and r²SCAN+rVV10 refined 2.", "r²SCAN+rVV10": {"a_A": 4.578, "volume_per_cation_site_A3": 23.98, "by_element": {"Ga": {"coordination": 4.0, "bond_A": 1.952, "bader_charge_e": 1.64}, "Hf": {"coordination": 4.0, "bond_A": 2.04, "bader_charge_e": 2.31}, "Zn": {"coordination": 3.9, "bond_A": 2.034, "bader_charge_e": 1.09}, "N": {"coordination": 3.9, "bond_A": 1.979, "bader_charge_e": -1.66}}}, "r²SCAN": {"a_A": 4.589}, "PBEsol": {"a_A": 4.581}, "LDA": {"a_A": 4.538}, "gap_eV": {"r²SCAN+rVV10": 1.93, "r²SCAN": 1.94, "PBEsol": 1.52, "LDA": 1.72, "HSE06": 2.8}, "last_filled_and_first_empty_levels'_shifts_from_the_wurtzite_phase_eV": {"HSE06": [-0.36, -0.1]}}}, "r²SCAN+rVV10_structure_of_the_wurtzite_phase": {"cell_A": [[9.776, 0.0, 0.0], [0.0, 11.288, 0.0], [0.0, 0.0, 10.427]], "fractional_positions": {"Ga": "0.9932 0.0061 0.9979; 0.1669 0.2422 0.0012; 0.0034 0.1631 0.2504; 0.9953 0.0048 0.5022; 0.1650 0.2457 0.5037; 0.0003 0.1688 0.7496; 0.1697 0.4101 0.7482; 0.9979 0.6729 0.2564; 0.1643 0.9289 0.2507; 0.9988 0.4967 0.5113; 0.9906 0.6678 0.7466; 0.1668 0.9321 0.7511; 0.3292 0.1649 0.2541; 0.5016 0.4051 0.2520; 0.5026 0.2423 0.5067; 0.3370 0.4947 0.0000; 0.5059 0.7553 0.9894; 0.5005 0.9275 0.2537; 0.5096 0.7588 0.5078; 0.4973 0.9177 0.7507; 0.8312 0.2402 0.9952; 0.6667 0.1582 0.2538; 0.6669 0.9982 0.5018; 0.8329 0.2443 0.5050; 0.6669 0.1619 0.7450; 0.8271 0.4124 0.7474; 0.6608 0.5008 0.9911; 0.8340 0.9238 0.2523; 0.6704 0.4992 0.5095; 0.8315 0.7554 0.5047; 0.6670 0.6679 0.7521; 0.8330 0.9207 0.7533", "Zn": "0.1682 0.4079 0.2532; 0.3379 0.0003 0.0006; 0.3375 0.0060 0.5017; 0.3330 0.1622 0.7456; 0.5015 0.4131 0.7469; 0.3389 0.6660 0.7552; 0.6669 0.9931 0.9984; 0.8270 0.7600 0.9981", "Hf": "0.9998 0.4963 0.9915; 0.1599 0.7605 0.9838; 0.1689 0.7584 0.5109; 0.4999 0.2442 0.9920; 0.3327 0.6688 0.2319; 0.3362 0.4950 0.4989; 0.8369 0.4100 0.2514; 0.6706 0.6698 0.2450", "N": "0.9978 0.0022 0.1880; 0.1640 0.2432 0.1879; 0.9975 0.1679 0.4379; 0.1579 0.4153 0.4467; 0.9973 0.0048 0.6877; 0.1589 0.2510 0.6876; 0.9989 0.1712 0.9380; 0.1753 0.4112 0.9388; 0.9988 0.5097 0.1887; 0.1553 0.7582 0.1874; 0.9980 0.6643 0.4460; 0.1546 0.9212 0.4364; 0.9976 0.4988 0.6995; 0.1583 0.7558 0.7069; 0.9928 0.6643 0.9329; 0.1582 0.9313 0.9366; 0.3329 0.0004 0.1984; 0.5026 0.2437 0.1931; 0.3329 0.1776 0.4385; 0.5143 0.4112 0.4387; 0.3335 0.9915 0.6894; 0.5074 0.2453 0.6892; 0.3261 0.1681 0.9410; 0.4991 0.4201 0.9443; 0.3424 0.4925 0.1936; 0.5037 0.7607 0.1851; 0.3402 0.6718 0.4332; 0.5078 0.9142 0.4381; 0.3259 0.4989 0.6893; 0.5062 0.7500 0.6901; 0.3359 0.6638 0.9642; 0.4990 0.9115 0.9344; 0.6678 0.9990 0.1951; 0.8331 0.2403 0.1864; 0.6695 0.1646 0.4405; 0.8350 0.4153 0.4473; 0.6677 0.9975 0.6874; 0.8333 0.2492 0.6899; 0.6738 0.1640 0.9313; 0.8234 0.4099 0.9411; 0.6645 0.4939 0.1866; 0.8410 0.7573 0.1977; 0.6698 0.6651 0.4420; 0.8344 0.9174 0.4411; 0.6734 0.5047 0.6917; 0.8313 0.7530 0.6898; 0.6641 0.6632 0.9420; 0.8405 0.9215 0.9353"}}, "run_times": ["one phase's search with PET-MAD, and its r²SCAN+rVV10 relaxations in our DFT code, 6 runs (96 atoms): 122 to 234 s each on 8 vCPUs (AMD EPYC).", "one route's r²SCAN+rVV10 relaxations and elastic bands in our DFT code, with starts and steps from PET-MAD (96 atoms): 754 s on 8 vCPUs (AMD EPYC).", "r²SCAN+rVV10 single points in our DFT code, with a search for lower electronic states and Bader charges (96 atoms): 574 s on 16 vCPUs (AMD EPYC).", "the phases, bands and saddle relaxed again in r²SCAN, in our DFT code, with steps from PET-MAD (96 atoms): 863 s on 8 vCPUs (AMD EPYC).", "r²SCAN single points in our DFT code, with a search for lower electronic states (96 atoms): 294 s on 16 vCPUs (AMD EPYC).", "the phases, bands and saddle relaxed again in PBEsol, in our DFT code, with steps from PET-MAD (96 atoms): 604 s on 8 vCPUs (AMD EPYC).", "PBEsol single points in our DFT code, with a search for lower electronic states (96 atoms): 89 s on 16 vCPUs (AMD EPYC).", "the phases, bands and saddle relaxed again in LDA, in our DFT code, with steps from PET-MAD (96 atoms): 656 s on 8 vCPUs (AMD EPYC).", "LDA single points in our DFT code, with a search for lower electronic states (96 atoms): 96 s on 16 vCPUs (AMD EPYC).", "HSE06 single points in our DFT code, with a search for lower electronic states (96 atoms): 69 s on one H200."]}